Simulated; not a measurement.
{"formula": "BaH2", "space_group": "Pnma", "property": "relaxed structure and ground state", "method": {"name": "vdW-DF3-opt2", "program": "VASP 6.6.1", "in_general": "The crystal is relaxed with density functional theory in VASP, a plane-wave PAW code, using vdW-DF3-opt2, a nonlocal van der Waals functional, with spin. DFT starts from a learned potential's guess (PET-MAD or PET-OMat) where that lies near the starting structure, and from the starting structure too where the guess goes far. A few collinear magnetic orders are tried wherever a moment survives, and the relaxation keeps the starting symmetry unless such an order lowers it. All this is at 0 K, for perfectly ordered crystals, without zero-point energy, spin–orbit coupling or a Hubbard U. VASP gives the energies, forces and stresses, and our own optimiser moves the atoms and the cell, with the stress corrected for the finite cutoff."}, "values": {"volume_Å3_per_atom": 17.96, "density_g_per_cm3": 4.29, "formation_energy_eV_per_atom": -0.608, "band_gap_eV": 2.78, "least_direct_gap_eV": 3.34, "magnetic_order": "none"}, "structure": {"cell": {"a": 6.72, "b": 4.115, "c": 7.796}, "sites": [["Ba", "4c", 0.2399, 0.25, 0.1133], ["H", "4c", 0.3537, 0.25, 0.429], ["H", "4c", 0.4711, 0.25, 0.8173]], "relaxed_in": "vdW-DF3-opt2", "starting_structure": "a measured one from the Crystallography Open Database", "before_relaxation": {"space_group": "Pnma", "cell": {"a": 6.792, "b": 4.168, "c": 7.858}, "sites": [["Ba", "4c", 0.2397, 0.25, 0.1114], ["H", "4c", 0.354, 0.25, 0.4135], ["H", "4c", 0.457, 0.25, 0.826]]}}, "measured": ["Measured at an unlisted temperature: a = 6.792 Å, b = 4.168 Å and c = 7.858 Å (Zeitschrift für Kristallographie 209, 458, 1994; COD 8103886). The relaxed volume is 3.1% smaller. In the measured cell, the relaxed fractional coordinates put every atom but H within 0.02 Å of its measured place, and every H within 0.13 Å. A measured place of H is often rough, above all where it was found with X-rays, which hardly see H and put it too near the atom that it is bonded to."], "notes_on_the_results": {"notes": ["Relaxed BaH₂: space group Pnma, 12 atoms in the primitive cell, 17.96 Å³ per atom, 4.29 g/cm³", "Neighbours: Ba has 9 H at 2.58 to 2.96 Å. H1 has 4 Ba (1 at 2.58, 2 at 2.59 and 1 at 2.62 Å). H2 has 5 Ba (1 at 2.78, 2 at 2.88 and 2 at 2.96 Å). The shortest Ba–Ba distance is 3.98 Å.", "Formation energy: −0.608 eV per atom, from bcc Ba (space group Im-3m) and H₂ molecules.", "Magnetism: no moments survive from a start with parallel spins.", "Band gap (vdW-DF3-opt2): 2.78 eV, indirect, from a point near k = (0.3, 0, 0) to a point near k = (0.4, 0.33, 0). The least direct gap is 3.34 eV, at a point near k = (0.4, 0.33, 0). Here k is in the reciprocal axes of the conventional cell."]}, "run_times": {"this_calculation": ["VASP, vdW-DF3-opt2 single point, 2 runs (12 atoms): 40 s (24 k-points, spin-polarised, light settings) and 50 s (90 k-points) on 16 vCPUs.", "The learned potential PET-OMat, finite-difference Hessian to precondition DFT's relaxation (12 atoms): 8 s on 4 vCPUs (Intel Xeon).", "VASP, vdW-DF3-opt2 relaxation (12 atoms, 24 k-points, 4 steps): 86 s on 16 vCPUs (AMD EPYC).", "VASP, vdW-DF3-opt2 single point with band energies (12 atoms, 54 k-points, bands at 136 k-points): 85 s on 16 vCPUs (Intel Xeon).", "Together these used 70 vCPU-minutes."]}}